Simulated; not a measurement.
{"formula": "LaCuTe2", "space_group": "P2_1/c", "property": "electric field gradients and quadrupole couplings", "method": {"name": "r²SCAN+rVV10", "program": "dft", "known_error": "In our tests on 74 crystals, 83 quadrupole couplings of various elements lay typically 10% from the measured ones, and within 25% four times in five, though small ones can be far off."}, "notes": ["The gradients are for atoms at rest. Vzz is the tensor's principal value of largest size. A coupling is the size of eQVzz/h, for the isotope's tabulated quadrupole moment Q (Stone, IAEA, INDC(NDS)-0833, 2021). A site's number counts its element's sites in the structure's order.", "Spin–orbit coupling is left out, which can move the gradients at and beside Te. In our tests it moved some heavy elements' by next to nothing, and Bi's in Bi₂Se₃ by over half.", "The remaining notes are on the crystal's structure and ground state.", "r²SCAN+rVV10 puts Cu's and Ag's filled d levels too high, so such a compound's gap is typically 0.6 to 1.1 eV too narrow, and can close.", "With spin–orbit coupling a gap in r²SCAN+rVV10 is usually too narrow, so it needn't be nearer the real one than the gap without."], "caution": "The crystal's structure or ground state is in some doubt; see the notes after the results.", "structure": {"cell": {"a": 7.184, "b": 8.088, "c": 7.677, "beta": 95.73}, "sites": [["La", "4e", 0.1916, 0.0487, 0.3021], ["Cu", "4e", 0.443, 0.6519, 0.4516], ["Te", "4e", 0.0934, 0.7192, 0.4971], ["Te", "4e", 0.399, 0.11, 0.724]], "relaxed_in": "r²SCAN+rVV10", "starting_structure": "a calculated one from the Alexandria database"}, "values": {"sites": {"La": {"Vzz_1e21_V_per_m2": -6.53, "asymmetry": 0.16, "isotope": "139La", "quadrupole_coupling_size_MHz": 32.5, "highest_NQR_line_MHz": 6.95}, "Cu": {"Vzz_1e21_V_per_m2": 1.09, "asymmetry": 0.42, "Vzz_axis": "at 88° to its shortest bond (to Te)", "isotope": "63Cu", "quadrupole_coupling_size_MHz": 5.82, "highest_NQR_line_MHz": 3.0}, "Te1": {"Vzz_1e21_V_per_m2": 13.5, "asymmetry": 0.51}, "Te2": {"Vzz_1e21_V_per_m2": 25.6, "asymmetry": 0.41}}}, "ground_state": {"method": "r²SCAN+rVV10", "program": "dft", "energy_above_hull_meV_per_atom": 45, "magnetic_order": "none"}, "notes_on_the_results": {"notes": ["By Löwdin's projections, Cu's d orbitals hold 9.83 electrons, and dxy + dx²−y² − (dxz + dyz)/2 − dz² is −0.01, with z along the axis of Vzz. These counts move charge from anions to cations, so they compare only between sites with like neighbours, and to about 0.03 electron. A positive imbalance makes Vzz more positive, but uneven p orbitals, which aren't counted, often outweigh it.", "The remaining notes are on the crystal's structure and ground state.", "Learned potentials relaxed some other structures of this formula and put them higher, and DFT didn't calculate them, so one may still be lower."]}, "run_times": {"this_property": ["r²SCAN+rVV10 single point with electric field gradients (16 atoms, 90 k-points): 14 s on 16 vCPUs (AMD EPYC).", "r²SCAN+rVV10 single point (16 atoms, 90 k-points): 28 s on 16 vCPUs (AMD EPYC).", "Together these used 11 vCPU-minutes."]}}